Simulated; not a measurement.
{"property": "adsorption energy", "adsorbate": "NEt3", "adsorbate_name": "triethylamine", "adsorbate_formula": "C6H15N", "surface": "bare W(110)", "series": ["Adsorption of NEt3 on the close-packed faces of bare metals, changing the metal", "Adsorption of NEt3 on the metals, nitrides and oxides that meet in selective deposition, changing the surface"], "definition": "The energy of the slab with one adsorbate, less those of the relaxed clean slab and the free adsorbate, so that a negative one means binding. It has no zero-point, thermal or spin–orbit term.", "method": "Plane-wave PAW DFT, with a dipole correction and Gaussian smearing of 0.2 eV, extrapolated to none. r²SCAN+rVV10 relaxed the slabs at a cutoff of 570 eV with a Γ-centred 3×3 mesh. rev-vdW-DF2 and vdW-DF2 each relaxed the lowest structure and its references again, with no search of its own (so a looser form may be lower in it) and with the slab scaled to its own lattice, at 510 eV (570 for vdW-DF2). The free adsorbate is in a box, at Γ with 0.01 eV of smearing, relaxed from a conformer that the learned potential OrbMol chose. The DFT code's cutoffs are the middle of a smooth edge, and its single points have its search for lower electronic states. The slab's runs have no spin.", "slab": "The slab was cut from the bulk crystal, with 4 atomic layers. The lowest 2 are held at the bulk's places. Its cell has 64 W, and one adsorbate on one side, which is 0.88 per nm².", "search": "The learned potential PET-MAD with D3 and another learned potential proposed poses from 240 starts and 48 further moves. DFT took a few steps in 10 trials, and went on to relax 4. The search was for the whole molecule, and didn't look for its reactions, whose products may lie much lower. Starts were put in contact, so a barrier may lie between the gas and a structure here.", "known_errors": "Against 16 measured energies of NH₃ and small organic molecules on Cu, Ag, Au and Pt, r²SCAN+rVV10 failed our check. It missed them by 0.22 eV on average (31% of their mean), always binding too strongly, and changes between like cases by 0.22 eV (42%). The other methods' errors in the energies were 11% in rev-vdW-DF2, 34% in vdW-DF2 and 55% in RPBE (4 cases). Against the RPA on its own structures, on Cu, Ru, Mo and TiN, r²SCAN+rVV10 bound molecules more strongly by 0.42 eV on average (44%, in 38 cases), and atoms and radicals by 0.45 eV (12%, in 17). rev-vdW-DF2 did so by 21% and 13%. In 70 random cases, two searches that were at least as thorough as this one differed by over 0.05 eV in five (by up to 1.2 eV, or about 50%), and in a sixth only one of them found a minimum with the molecule whole. So a lower structure is missed in a few per cent or more. In 25 cases, 1.3 to 2 times the area moved the energy by 0.02 eV on average (1%), and 0.19 at most. On ten metallic faces two more held layers moved CO's and O's energies by 0.06 eV on average (2%), and by 0.13 at most.", "adsorption_energy_eV": {"r²SCAN+rVV10": -1.39, "rev-vdW-DF2": -1.14, "vdW-DF2": -0.64}, "agreement": "The 3 functionals agree on the sign. They span 0.75 eV, or 54% of r²SCAN+rVV10's value.", "log10_of_the_desorption_rate_per_s": {"about": "Only an estimate, which takes the binding energy for the barrier. Its prefactor of 1e16 per second is assumed, and could be off by two or three powers of ten. Each 0.1 eV of error in the energy is about another, and r²SCAN+rVV10 mostly binds too strongly, so the true rate is probably higher, and may lie outside the range. A reaction may come first.", "150 °C": {"r²SCAN+rVV10": -1, "range_over_the_functionals": [-1, 8]}, "300 °C": {"r²SCAN+rVV10": 4, "range_over_the_functionals": [4, 10]}}, "in_r²SCAN+rVV10": {"geometry": {"about": "A bond here is a distance within 0.4 Å of the sum of two covalent radii, or 0.3 Å with H.", "binding": "Its N is bonded to 1 W of the surface.", "bonds_to_the_surface": {"adsorbate N (which had bonds to 3 C) to surface W": {"ang": [2.49], "bond_index_ICOBI": [0.3]}}, "height_of_its_lowest_N_over_the_outermost_W_ang": 2.59, "its_most_changed_bonds_free_and_adsorbed_ang": {"C–N": [[1.462, 1.499], [1.461, 1.497], [1.461, 1.496]], "C–H": [[1.091, 1.109], [1.107, 1.09], [1.091, 1.105], [1.091, 1.104]]}, "angles_free_and_adsorbed_deg": {"at its bonded N": [[111.1, 111.1, 111.1], [107.4, 107.7, 110.6]]}, "largest_move_in_the_slab_but_for_H_ang": {"W": 0.12}, "shortest_distance_to_its_periodic_images_ang": 5.46}, "parts_of_the_energy_eV": {"straining_the_slab": 0.12, "straining_the_adsorbate": 0.31, "between_its_periodic_images_without_the_slab": 0.0, "joining_the_two_in_those_shapes": -1.82}, "rVV10's_term_within_the_whole_eV": -0.72, "bader_charges_e": {"net_on_the_adsorbate's_atoms": -0.05, "at_its_closest_bonds_before_and_after": {"adsorbate N (which had bonds to 3 C)": [-1.02, -1.02], "surface W": [-0.06, 0.19]}}, "dipole_of_the_free_adsorbate_debye": 0.47, "work_function_clean_and_covered_eV": [4.99, 3.5], "d_band_centre_of_the_clean_site_from_the_fermi_level_eV": {"W": 0.0}, "other_relaxed_structures": [{"binding": "Its N is bonded to 1 W of the surface; 1 of its H is bonded to 1 W of the surface.", "closest_bonds": ["adsorbate N (which had bonds to 3 C) to surface W, 2.51 Å", "adsorbate H (which had bonds to 1 C) to surface W, 2.19 Å"], "energy_from_the_same_zero_eV": -1.33}, {"binding": "Its N is bonded to 1 W of the surface; 1 of its H is bonded to 1 W of the surface.", "closest_bonds": ["adsorbate N (which had bonds to 3 C) to surface W, 2.49 Å", "adsorbate H (which had bonds to 1 C) to surface W, 2.11 Å"], "energy_from_the_same_zero_eV": -1.3}, {"binding": "2 of its H are each bonded to 1 W of the surface.", "closest_bonds": ["adsorbate H (which had bonds to 1 C) to surface W, 2.16 Å", "adsorbate H (which had bonds to 1 C) to surface W, 2.19 Å"], "energy_from_the_same_zero_eV": -1.22}], "structure": {"about": "In Å, from the slab's nearest atom, with z along the outward normal.", "cell_ang": [[10.951, 0.0, 0.0], [-3.65, 10.325, 0.0], [0.0, 0.0, 28.0]], "adsorbate": ["C 1.06 4.65 3.33", "C 0.92 3.14 3.33", "N 2.00 2.40 2.60", "C 3.35 2.92 2.97", "C 3.75 2.89 4.44", "C 1.94 0.97 3.04", "C 0.57 0.32 3.06", "H 1.85 5.00 4.00", "H 0.12 5.10 3.63", "H 1.32 5.04 2.34", "H 0.88 2.78 4.36", "H -0.02 2.86 2.85", "H 3.41 3.94 2.59", "H 4.08 2.32 2.40", "H 3.00 3.36 5.09", "H 4.67 3.47 4.54", "H 3.95 1.89 4.81", "H 2.34 0.90 4.05", "H 2.64 0.40 2.40", "H 0.67 -0.76 3.07", "H -0.05 0.62 2.18", "H -0.03 0.62 3.92"], "nearest_atoms_of_the_slab": ["W 0.00 0.00 0.00", "W 0.92 5.17 0.00", "W 2.75 -0.02 -0.02", "W 4.58 2.59 -0.01", "W 1.82 2.57 0.13", "W 3.67 5.18 -0.03", "W -0.92 2.58 -0.02", "W -2.75 0.00 0.00", "W 0.92 -2.59 0.00", "W 5.49 0.00 0.00", "W 0.00 7.75 0.00", "W 2.74 7.75 0.00"]}}, "as_the_other_functionals_relaxed_it": {"rev-vdW-DF2": {"lattice_longer_by_percent": 0.3, "bond_from_its_N_to_W_ang": 2.52}, "vdW-DF2": {"lattice_longer_by_percent": 2.7, "binding": "Its N is near enough to the surface's W for a long or partial bond.", "distance_from_its_N_to_W_ang": 2.96}}, "orbital_levels_from_the_vacuum_eV": {"about": "An empty level within 1.2 eV of the vacuum is left out.", "r²SCAN+rVV10": {"free_adsorbate": {"highest_filled": -5.05}}}, "runs_below": "They are those on the slab with its adsorbate, and any that ran out of memory. The references' had like inputs, and are left out with their warnings. The first steps were stopped after six on purpose, which the DFT code can call a failure.", "run_times": ["relaxations with a learned potential, and not DFT (86 atoms): 31 s on one shared H100.", "search for poses with the learned potential PET-MAD-S 1.6.0 and D3 (86 atoms): 1,036 s on 16 vCPUs (AMD EPYC).", "r²SCAN+rVV10 first steps from several poses in the DFT code, 3 runs (86 atoms): 1,260 to 2,379 s each on 8 vCPUs (AMD EPYC).", "r²SCAN+rVV10 relaxation, 3 runs (86 atoms): 217 to 877 s each on 8 vCPUs (AMD EPYC).", "run in the DFT code that needed more memory, 2 runs: 329 to 631 s each on 8 vCPUs (AMD EPYC).", "r²SCAN+rVV10 single point (86 atoms): 516 s on 16 vCPUs (AMD EPYC).", "r²SCAN+rVV10 single point, 3 runs (86 atoms): 423 to 544 s each on 8 vCPUs (AMD EPYC).", "rev-vdW-DF2 relaxation (86 atoms): 882 s on 8 vCPUs (AMD EPYC).", "rev-vdW-DF2 single point (86 atoms): 163 s on 8 vCPUs (AMD EPYC).", "vdW-DF2 relaxation (86 atoms): 882 s on 8 vCPUs (AMD EPYC).", "vdW-DF2 single point (86 atoms): 85 s on 16 vCPUs (AMD EPYC)."]}